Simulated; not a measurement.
{"formula": "C16H8O9Sn3", "space_group": "P-1", "property": "Bader charges", "method": {"name": "r²SCAN+rVV10, with Bader's analysis of the density", "program": "our DFT code", "known_error": "In our tests on over 100 crystals, our DFT code's and VASP's mean charges of an element differed by 0.01 e in the median, and by about 0.3 e at most, in perchlorates, where our DFT code's match a calculation with all the electrons."}, "notes": ["Sites are numbered by element in the order of the structure's list, and are given only where an element's atoms differ by 0.05 e or more.", "A Bader charge is not an oxidation state: in a salt it's usually smaller, and in an alloy it also counts how the atoms share the space.", "Our own script averages the atoms' charges, and gives any maximum of the density on a bond between two like atoms of a non-metal or metalloid to those atoms.", "The values leave out spin–orbit coupling.", "The remaining notes are on the crystal's structure and ground state.", "The gap in r²SCAN+rVV10 is typically 20 to 30% too narrow, by our tests."], "structure": {"cell": {"a": 6.882, "b": 7.076, "c": 18.974, "alpha": 84.28, "beta": 89.08, "gamma": 63.45}, "sites": [["Sn", "2i", 0.0089, 0.357, 0.2394], ["Sn", "2i", 0.3265, 0.0581, 0.7694], ["Sn", "2i", 0.4416, 0.5873, 0.2725], ["H", "2i", 0.0114, 0.6889, 0.4472], ["H", "2i", 0.1189, 0.6571, 0.5744], ["H", "2i", 0.2114, 0.149, 0.9279], ["H", "2i", 0.1789, 0.4307, 0.0162], ["H", "2i", 0.3148, 0.0179, 0.0547], ["H", "2i", 0.3694, 0.2005, 0.3817], ["H", "2i", 0.4191, 0.3796, 0.4814], ["H", "2i", 0.4439, 0.3402, 0.1161], ["C", "2i", 0.0075, 0.8237, 0.4708], ["C", "2i", 0.0564, 0.9291, 0.0716], ["C", "2i", 0.0574, 0.9829, 0.571], ["C", "2i", 0.0642, 0.8068, 0.5415], ["C", "2i", 0.1187, 0.8524, 0.1478], ["C", "2i", 0.1215, 0.0805, 0.9594], ["C", "2i", 0.1254, 0.9606, 0.6463], ["C", "2i", 0.1774, 0.0102, 0.0303], ["C", "2i", 0.1953, 0.6006, 0.8849], ["C", "2i", 0.3207, 0.4584, 0.0092], ["C", "2i", 0.3528, 0.5492, 0.9442], ["C", "2i", 0.4266, 0.1139, 0.4336], ["C", "2i", 0.452, 0.2143, 0.4893], ["C", "2i", 0.451, 0.7875, 0.3855], ["C", "2i", 0.4676, 0.4095, 0.0651], ["C", "2i", 0.4746, 0.8994, 0.4442], ["O", "2i", -0.0019, 0.7927, 0.1863], ["O", "2i", 0.0555, 0.5323, 0.8874], ["O", "2i", 0.1444, 0.1156, 0.6691], ["O", "2i", 0.1685, 0.789, 0.6844], ["O", "2i", 0.2085, 0.7115, 0.8288], ["O", "2i", 0.2795, 0.3716, 0.7499], ["O", "2i", 0.2933, 0.8419, 0.172], ["O", "2i", 0.3678, 0.891, 0.3252], ["O", "2i", 0.4842, 0.4099, 0.6057]], "relaxed_in": "r²SCAN+rVV10", "starting_structure": "a measured one from the Crystallography Open Database"}, "values": {"mean_charges_e": {"Sn": 1.46, "H": 0.09, "C": 0.4, "O": -1.28}, "charges_of_unlike_sites_e": {"C1": -0.02, "C2": -0.02, "C3": -0.02, "C4": -0.01, "C5": 1.68, "C6": -0.02, "C7": 1.67, "C8": -0.02, "C9": 1.65, "C10": -0.02, "C11": -0.02, "C12": -0.02, "C13": -0.02, "C14": 1.65, "C15": -0.03, "C16": -0.01, "O1": -1.3, "O2": -1.25, "O3": -1.26, "O4": -1.31, "O5": -1.27, "O6": -1.31, "O7": -1.27, "O8": -1.27, "O9": -1.25}, "mean_basin_volumes_Å3": {"Sn": 25.5, "H": 6.5, "C": 8.8, "O": 15.2}}, "ground_state": {"method": "r²SCAN+rVV10", "program": "our DFT code", "energy_above_hull_meV_per_atom": 220, "magnetic_order": "none"}, "run_times": {"this_property": ["Our DFT code, r²SCAN+rVV10 single point with Bader charges (72 atoms, 50 k-points): 61 s on 16 vCPUs (AMD EPYC)."]}}